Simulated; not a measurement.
{"material": "amorphous La₀.₈Sc₀.₂O₁.₀₉N₀.₂₇ on GaN", "family": "amorphous insulators on GaN and silicon carbide", "design": {"channel": "GaN", "host": "La", "guest": "Sc", "share": 0.2, "nitrogen": 0.2}, "what": "one periodic stack of amorphous La₀.₈Sc₀.₂O₁.₀₉N₀.₂₇ and GaN(0001), with two interfaces", "formula": "Ga120La33Sc8H18N133O51", "method": "Quenched from the melt with the learned potential PET-MAD, and partly relaxed in r²SCAN with the channel's inner planes held. The barriers use this stack's line-up, HSE06 edges for the channel, and dielectric-dependent PBE0 edges for the vibrating glass. The channel is two mirrored halves, whose backs are capped with hydrogen and face each other across a gap.", "check_against_measurements": {"summary": "Barriers for holes were compared with 18 photoemission values from three groups, mostly of simple oxides on GaN. A change of insulator within one group's values was 0.63 eV off, against 1.03 eV for predicting no change, but among the metal oxides alone it was hardly better than predicting no change. Barriers for electrons failed the same check (1.6 eV off, no better than no change), and oxynitrides, the interface's own dipole and the other properties are unchecked.", "properties": {"barrier for holes": {"bar": "missed, with an error in a change of 0.63 eV, where 0.5 was allowed and predicting no change gives 1.03", "least_change_taken_as_resolved": "0.65 eV"}}, "failed": {"barrier for electrons": "an error in a change of 1.63 eV, against a bar of 0.50 and 1.60 for predicting no change"}}, "known_limit": "Against 12 measured cases on GaN and SiC, ten of this method's conduction edges were within about 0.8 eV, as often high as low. MgO's was about 3 eV too low, and that of an oxide of Al and Ti 1.5 eV too high. So a change in the barrier for electrons between insulators was no better than predicting none.", "caveats": ["By our own rule, a cell is partly crystallised if its cations' strongest Bragg peak is over half a perfect crystal's. Glassy ones have 0.15 to 0.4 of it, and some lie between.", "The hybrid's gaps of these glasses can miss those of real films by about 2 eV either way. Silica's is 9.9 eV against a measured 8.9 (Afanas'ev and Stesmans, 2000), and MgO's barriers on GaN are 2.3 eV for holes and 0.1 for electrons, against a measured 1.2 and 2.8 (Supardan and colleagues, 2019)."], "against_photoemission": "This very pair wasn't compared. In the check's La₂O₃ on GaN, the barrier for holes is 0.97 eV below one group's measured value. Nitrogen moves the valence edge, and this design may miss by another amount.", "quench_ps": 13.8, "partly_crystallised": false, "strongest_bragg_peak_of_the_cations": 0.442, "barriers_ev": {"electrons": 1.057, "holes": -0.571}, "r2scan_gap_at_one_k_point_ev": 0.902, "largest_force_left_ev_angstrom": 0.052, "structure_from_learned_potential": {"lattice_angstrom": [[9.567, 5.524, 0.0], [-9.567, 5.524, 0.0], [0.0, 0.0, 48.498]], "sites_fractional": [["Ga", 0.9912, 0.4873, 0.5835], ["Ga", 0.1685, 0.8385, 0.5795], ["Ga", 0.0042, 0.0024, 0.5783], ["Ga", 0.1752, 0.3372, 0.5794], ["Ga", 0.3282, 0.6669, 0.5794], ["Ga", 0.342, 0.1723, 0.5684], ["Ga", 0.5034, 0.5181, 0.5786], ["Ga", 0.6738, 0.8532, 0.5754], ["Ga", 0.5244, 0.006, 0.579], ["Ga", 0.6659, 0.3383, 0.5794], ["Ga", 0.8415, 0.675, 0.5796], ["Ga", 0.8174, 0.1535, 0.5769], ["N", 0.1603, 0.6644, 0.5672], ["N", 0.3465, 0.0037, 0.5672], ["N", 0.1715, 0.1681, 0.5642], ["N", 0.3337, 0.5059, 0.5647], ["N", 0.4953, 0.83, 0.5644], ["N", 0.5039, 0.3479, 0.5653], ["N", 0.6747, 0.6802, 0.5658], ["N", 0.8439, 0.0049, 0.5627], ["N", 0.6673, 0.1782, 0.5632], ["N", 0.8341, 0.5028, 0.5668], ["N", 0.0055, 0.8388, 0.5649], ["N", 0.9968, 0.324, 0.5673], ["Ga", 0.1648, 0.665, 0.5263], ["Ga", 0.3345, 0.9967, 0.5245], ["Ga", 0.164, 0.1668, 0.5238], ["Ga", 0.3333, 0.5009, 0.5249], ["Ga", 0.4983, 0.8317, 0.5244], ["Ga", 0.5042, 0.3385, 0.524], ["Ga", 0.6687, 0.6687, 0.5252], ["Ga", 0.8351, 0.0008, 0.5234], ["Ga", 0.6668, 0.1684, 0.5239], ["Ga", 0.8348, 0.5006, 0.5261], ["Ga", 0.0002, 0.8336, 0.525], ["Ga", 0.9995, 0.3328, 0.5261], ["N", 0.0, 0.5, 0.5118], ["N", 0.1667, 0.8333, 0.5118], ["N", 0.0, 0.0, 0.5118], ["N", 0.1667, 0.3333, 0.5118], ["N", 0.3333, 0.6667, 0.5118], ["N", 0.3333, 0.1667, 0.5118], ["N", 0.5, 0.5, 0.5118], ["N", 0.6667, 0.8333, 0.5118], ["N", 0.5, 0.0, 0.5118], ["N", 0.6667, 0.3333, 0.5118], ["N", 0.8333, 0.6667, 0.5118], ["N", 0.8333, 0.1667, 0.5118], ["Ga", 0.0, 0.5, 0.4714], ["Ga", 0.1667, 0.8333, 0.4714], ["Ga", 0.0, 0.0, 0.4714], ["Ga", 0.1667, 0.3333, 0.4714], ["Ga", 0.3333, 0.6667, 0.4714], ["Ga", 0.3333, 0.1667, 0.4714], ["Ga", 0.5, 0.5, 0.4714], ["Ga", 0.6667, 0.8333, 0.4714], ["Ga", 0.5, 0.0, 0.4714], ["Ga", 0.6667, 0.3333, 0.4714], ["Ga", 0.8333, 0.6667, 0.4714], ["Ga", 0.8333, 0.1667, 0.4714], ["N", 0.1667, 0.6667, 0.4582], ["N", 0.3333, 1.0, 0.4582], ["N", 0.1667, 0.1667, 0.4582], ["N", 0.3333, 0.5, 0.4582], ["N", 0.5, 0.8333, 0.4582], ["N", 0.5, 0.3333, 0.4582], ["N", 0.6667, 0.6667, 0.4582], ["N", 0.8333, 1.0, 0.4582], ["N", 0.6667, 0.1667, 0.4582], ["N", 0.8333, 0.5, 0.4582], ["N", 0.0, 0.8333, 0.4582], ["N", 1.0, 0.3333, 0.4582], ["Ga", 0.1667, 0.6667, 0.4179], ["Ga", 0.3333, 1.0, 0.4179], ["Ga", 0.1667, 0.1667, 0.4179], ["Ga", 0.3333, 0.5, 0.4179], ["Ga", 0.5, 0.8333, 0.4179], ["Ga", 0.5, 0.3333, 0.4179], ["Ga", 0.6667, 0.6667, 0.4179], ["Ga", 0.8333, 1.0, 0.4179], ["Ga", 0.6667, 0.1667, 0.4179], ["Ga", 0.8333, 0.5, 0.4179], ["Ga", 0.0, 0.8333, 0.4179], ["Ga", 1.0, 0.3333, 0.4179], ["N", 0.0, 0.5, 0.4047], ["N", 0.1667, 0.8333, 0.4047], ["N", 0.0, 0.0, 0.4047], ["N", 0.1667, 0.3333, 0.4047], ["N", 0.3333, 0.6667, 0.4047], ["N", 0.3333, 0.1667, 0.4047], ["N", 0.5, 0.5, 0.4047], ["N", 0.6667, 0.8333, 0.4047], ["N", 0.5, 0.0, 0.4047], ["N", 0.6667, 0.3333, 0.4047], ["N", 0.8333, 0.6667, 0.4047], ["N", 0.8333, 0.1667, 0.4047], ["Ga", 0.0, 0.5, 0.3643], ["Ga", 0.1667, 0.8333, 0.3643], ["Ga", 0.0, 0.0, 0.3643], ["Ga", 0.1667, 0.3333, 0.3643], ["Ga", 0.3333, 0.6667, 0.3643], ["Ga", 0.3333, 0.1667, 0.3643], ["Ga", 0.5, 0.5, 0.3643], ["Ga", 0.6667, 0.8333, 0.3643], ["Ga", 0.5, 0.0, 0.3643], ["Ga", 0.6667, 0.3333, 0.3643], ["Ga", 0.8333, 0.6667, 0.3643], ["Ga", 0.8333, 0.1667, 0.3643], ["N", 0.1667, 0.6667, 0.3511], ["N", 0.3333, 1.0, 0.3511], ["N", 0.1667, 0.1667, 0.3511], ["N", 0.3333, 0.5, 0.3511], ["N", 0.5, 0.8333, 0.3511], ["N", 0.5, 0.3333, 0.3511], ["N", 0.6667, 0.6667, 0.3511], ["N", 0.8333, 1.0, 0.3511], ["N", 0.6667, 0.1667, 0.3511], ["N", 0.8333, 0.5, 0.3511], ["N", 0.0, 0.8333, 0.3511], ["N", 1.0, 0.3333, 0.3511], ["H", 0.3333, 1.0, 0.3301], ["H", 0.1667, 0.1667, 0.3301], ["H", 0.3333, 0.5, 0.3301], ["H", 0.5, 0.8333, 0.3301], ["H", 0.6667, 0.6667, 0.3301], ["H", 0.6667, 0.1667, 0.3301], ["H", 0.8333, 0.5, 0.3301], ["H", 0.0, 0.8333, 0.3301], ["H", 1.0, 0.3333, 0.3301], ["Ga", 0.0019, 0.4924, 0.9993], ["Ga", 0.1833, 0.816, 0.9986], ["Ga", 0.0012, 0.9939, 0.0086], ["Ga", 0.1707, 0.3329, 0.9966], ["Ga", 0.3273, 0.6768, 0.0018], ["Ga", 0.3307, 0.1538, 0.9995], ["Ga", 0.5053, 0.5024, 0.9998], ["Ga", 0.6652, 0.827, 0.0003], ["Ga", 0.5102, 0.0014, 1.0], ["Ga", 0.6667, 0.3298, 0.9989], ["Ga", 0.8418, 0.6688, 0.9953], ["Ga", 0.8452, 0.1667, 0.999], ["N", 0.1546, 0.6517, 0.0169], ["N", 0.3375, 0.9934, 0.013], ["N", 0.169, 0.1662, 0.0123], ["N", 0.3345, 0.5037, 0.0111], ["N", 0.5042, 0.8338, 0.0142], ["N", 0.4962, 0.3271, 0.0118], ["N", 0.6755, 0.6657, 0.0128], ["N", 0.8336, 0.995, 0.0137], ["N", 0.678, 0.1695, 0.0127], ["N", 0.835, 0.4986, 0.0112], ["N", 0.0126, 0.8304, 0.0112], ["N", 0.0073, 0.3305, 0.0129], ["Ga", 0.1648, 0.6647, 0.0554], ["Ga", 0.3337, 0.9986, 0.0534], ["Ga", 0.1694, 0.1698, 0.0541], ["Ga", 0.3332, 0.5008, 0.0526], ["Ga", 0.5005, 0.8337, 0.054], ["Ga", 0.5002, 0.3328, 0.0529], ["Ga", 0.6684, 0.6665, 0.053], ["Ga", 0.8308, 0.9997, 0.0545], ["Ga", 0.6684, 0.1676, 0.0531], ["Ga", 0.8341, 0.5001, 0.0523], ["Ga", 0.0012, 0.8289, 0.0535], ["Ga", 0.0014, 0.3339, 0.0531], ["N", 0.0, 0.5, 0.0667], ["N", 0.1667, 0.8333, 0.0667], ["N", 0.0, 0.0, 0.0667], ["N", 0.1667, 0.3333, 0.0667], ["N", 0.3333, 0.6667, 0.0667], ["N", 0.3333, 0.1667, 0.0667], ["N", 0.5, 0.5, 0.0667], ["N", 0.6667, 0.8333, 0.0667], ["N", 0.5, 0.0, 0.0667], ["N", 0.6667, 0.3333, 0.0667], ["N", 0.8333, 0.6667, 0.0667], ["N", 0.8333, 0.1667, 0.0667], ["Ga", 0.0, 0.5, 0.1071], ["Ga", 0.1667, 0.8333, 0.1071], ["Ga", 0.0, 0.0, 0.1071], ["Ga", 0.1667, 0.3333, 0.1071], ["Ga", 0.3333, 0.6667, 0.1071], ["Ga", 0.3333, 0.1667, 0.1071], ["Ga", 0.5, 0.5, 0.1071], ["Ga", 0.6667, 0.8333, 0.1071], ["Ga", 0.5, 0.0, 0.1071], ["Ga", 0.6667, 0.3333, 0.1071], ["Ga", 0.8333, 0.6667, 0.1071], ["Ga", 0.8333, 0.1667, 0.1071], ["N", 0.1667, 0.6667, 0.1203], ["N", 0.3333, 1.0, 0.1203], ["N", 0.1667, 0.1667, 0.1203], ["N", 0.3333, 0.5, 0.1203], ["N", 0.5, 0.8333, 0.1203], ["N", 0.5, 0.3333, 0.1203], ["N", 0.6667, 0.6667, 0.1203], ["N", 0.8333, 1.0, 0.1203], ["N", 0.6667, 0.1667, 0.1203], ["N", 0.8333, 0.5, 0.1203], ["N", 0.0, 0.8333, 0.1203], ["N", 1.0, 0.3333, 0.1203], ["Ga", 0.1667, 0.6667, 0.1607], ["Ga", 0.3333, 1.0, 0.1607], ["Ga", 0.1667, 0.1667, 0.1607], ["Ga", 0.3333, 0.5, 0.1607], ["Ga", 0.5, 0.8333, 0.1607], ["Ga", 0.5, 0.3333, 0.1607], ["Ga", 0.6667, 0.6667, 0.1607], ["Ga", 0.8333, 1.0, 0.1607], ["Ga", 0.6667, 0.1667, 0.1607], ["Ga", 0.8333, 0.5, 0.1607], ["Ga", 0.0, 0.8333, 0.1607], ["Ga", 1.0, 0.3333, 0.1607], ["N", 0.0, 0.5, 0.1739], ["N", 0.1667, 0.8333, 0.1739], ["N", 0.0, 0.0, 0.1739], ["N", 0.1667, 0.3333, 0.1739], ["N", 0.3333, 0.6667, 0.1739], ["N", 0.3333, 0.1667, 0.1739], ["N", 0.5, 0.5, 0.1739], ["N", 0.6667, 0.8333, 0.1739], ["N", 0.5, 0.0, 0.1739], ["N", 0.6667, 0.3333, 0.1739], ["N", 0.8333, 0.6667, 0.1739], ["N", 0.8333, 0.1667, 0.1739], ["Ga", 0.0, 0.5, 0.2142], ["Ga", 0.1667, 0.8333, 0.2142], ["Ga", 0.0, 0.0, 0.2142], ["Ga", 0.1667, 0.3333, 0.2142], ["Ga", 0.3333, 0.6667, 0.2142], ["Ga", 0.3333, 0.1667, 0.2142], ["Ga", 0.5, 0.5, 0.2142], ["Ga", 0.6667, 0.8333, 0.2142], ["Ga", 0.5, 0.0, 0.2142], ["Ga", 0.6667, 0.3333, 0.2142], ["Ga", 0.8333, 0.6667, 0.2142], ["Ga", 0.8333, 0.1667, 0.2142], ["N", 0.1667, 0.6667, 0.2274], ["N", 0.3333, 1.0, 0.2274], ["N", 0.1667, 0.1667, 0.2274], ["N", 0.3333, 0.5, 0.2274], ["N", 0.5, 0.8333, 0.2274], ["N", 0.5, 0.3333, 0.2274], ["N", 0.6667, 0.6667, 0.2274], ["N", 0.8333, 1.0, 0.2274], ["N", 0.6667, 0.1667, 0.2274], ["N", 0.8333, 0.5, 0.2274], ["N", 0.0, 0.8333, 0.2274], ["N", 1.0, 0.3333, 0.2274], ["H", 0.3333, 1.0, 0.2484], ["H", 0.1667, 0.1667, 0.2484], ["H", 0.3333, 0.5, 0.2484], ["H", 0.5, 0.8333, 0.2484], ["H", 0.6667, 0.6667, 0.2484], ["H", 0.6667, 0.1667, 0.2484], ["H", 0.8333, 0.5, 0.2484], ["H", 0.0, 0.8333, 0.2484], ["H", 1.0, 0.3333, 0.2484], ["Sc", 0.5215, 0.7614, 0.7577], ["O", 0.3409, 0.9167, 0.8611], ["O", 0.3011, 0.0099, 0.7166], ["La", 0.2796, 0.1631, 0.6345], ["O", 0.1891, 0.4735, 0.9068], ["O", 0.9523, 0.9543, 0.7059], ["O", 0.1429, 0.1407, 0.7542], ["O", 0.6576, 0.8293, 0.9625], ["N", 0.6326, 0.6992, 0.7338], ["O", 0.3514, 0.5368, 0.7591], ["Sc", 0.0213, 0.3377, 0.9333], ["La", 0.3225, 0.3992, 0.8761], ["O", 0.1648, 0.8507, 0.6173], ["N", 0.1181, 0.4624, 0.7165], ["La", 0.0084, 0.4528, 0.8415], ["O", 0.5067, 0.5152, 0.962], ["La", 0.7207, 0.8898, 0.7063], ["La", 0.0688, 0.2182, 0.7086], ["O", 0.3291, 0.6749, 0.6184], ["O", 0.4293, 0.3768, 0.6564], ["O", 0.5799, 0.9509, 0.6724], ["O", 0.5235, 0.576, 0.6157], ["La", 0.0835, 0.9123, 0.7375], ["O", 0.3108, 0.3561, 0.7134], ["La", 0.708, 0.5515, 0.7521], ["La", 0.6576, 0.1786, 0.6525], ["N", 0.3433, 0.3215, 0.7989], ["O", 0.4683, 0.8111, 0.9173], ["O", 0.6903, 0.5591, 0.7993], ["La", 0.454, 0.0381, 0.7557], ["N", 0.1574, 0.5926, 0.8058], ["O", 0.4226, 0.0952, 0.6625], ["La", 0.4648, 0.8076, 0.8714], ["O", 0.1606, 0.0119, 0.843], ["O", 0.1296, 0.3237, 0.8385], ["La", 0.5408, 0.312, 0.8148], ["O", 0.4738, 0.6152, 0.8489], ["N", 0.2764, 0.7449, 0.9686], ["La", 0.9518, 0.492, 0.6936], ["O", 0.8953, 0.2402, 0.6767], ["La", 0.3393, 0.9238, 0.9369], ["O", 0.1228, 0.1477, 0.6654], ["La", 0.6722, 0.5152, 0.6436], ["O", 0.8685, 0.9431, 0.9166], ["La", 0.1201, 0.1407, 0.8109], ["Sc", 0.3066, 0.075, 0.8772], ["La", 0.7079, 0.7392, 0.8267], ["O", 0.9488, 0.629, 0.7358], ["O", 0.493, 0.0822, 0.801], ["La", 0.3449, 0.5884, 0.9421], ["O", 0.5392, 0.0369, 0.9629], ["O", 0.3603, 0.754, 0.7299], ["La", 0.6914, 0.2436, 0.8813], ["O", 0.0329, 0.6672, 0.8507], ["O", 0.5486, 0.7861, 0.7991], ["La", 0.6887, 0.0545, 0.8137], ["O", 0.8499, 0.687, 0.6173], ["O", 0.4807, 0.5119, 0.9096], ["N", 0.6783, 0.014, 0.6058], ["O", 0.82, 0.7912, 0.8679], ["La", 0.3352, 0.8594, 0.6871], ["La", 0.7019, 0.0272, 0.9353], ["La", 0.2071, 0.8379, 0.8223], ["O", 0.869, 0.9972, 0.8182], ["Sc", 0.3301, 0.5531, 0.7138], ["O", 0.7693, 0.2935, 0.8326], ["O", 0.7387, 0.7748, 0.6622], ["Sc", 0.3387, 0.3257, 0.7571], ["O", 0.1798, 0.3278, 0.9575], ["La", 0.5747, 0.8078, 0.6387], ["O", 0.2133, 0.866, 0.7713], ["La", 0.3385, 0.5327, 0.8083], ["La", 0.8944, 0.0463, 0.8728], ["N", 0.0975, 0.7151, 0.6705], ["O", 0.2985, 0.1153, 0.9613], ["La", 0.1458, 0.6208, 0.7577], ["N", 0.8726, 0.2222, 0.9025], ["Sc", 0.8418, 0.4957, 0.9449], ["O", 0.1542, 0.9235, 0.9088], ["O", 0.4789, 0.1307, 0.9063], ["La", 0.4504, 0.2625, 0.6992], ["La", 0.9771, 0.8614, 0.6526], ["O", 0.6632, 0.3457, 0.9604], ["O", 0.9958, 0.4671, 0.9598], ["La", 0.9878, 0.228, 0.635], ["La", 0.6966, 0.7017, 0.931], ["O", 0.6905, 0.3741, 0.6793], ["O", 0.6241, 0.9703, 0.7468], ["N", 0.6723, 0.0048, 0.8603], ["Sc", 0.1362, 0.663, 0.6322], ["O", 0.3836, 0.6317, 0.6732], ["N", 0.213, 0.3318, 0.617], ["O", 0.2365, 0.1952, 0.903], ["N", 0.9899, 0.4584, 0.6222], ["La", 0.0861, 0.0603, 0.9376], ["La", 0.9641, 0.7293, 0.8882], ["O", 0.6231, 0.3121, 0.6166], ["O", 0.8922, 0.1627, 0.9619], ["O", 0.4483, 0.265, 0.859], ["O", 0.0098, 0.022, 0.616], ["Sc", 0.3492, 0.4952, 0.6405], ["La", 0.4661, 0.314, 0.9356], ["N", 0.8643, 0.6832, 0.9561], ["O", 0.8048, 0.4918, 0.9043], ["N", 0.5162, 0.306, 0.7469]]}, "structure_after_r2scan": {"lattice_angstrom": [[9.567, 5.524, 0.0], [-9.567, 5.524, 0.0], [0.0, 0.0, 48.498]], "sites_fractional": [["Ga", 0.9866, 0.4843, 0.584], ["Ga", 0.1662, 0.8389, 0.5797], ["Ga", 0.9992, 0.0001, 0.5787], ["Ga", 0.1715, 0.3353, 0.5799], ["Ga", 0.3235, 0.6656, 0.58], ["Ga", 0.3404, 0.1717, 0.5686], ["Ga", 0.4997, 0.5173, 0.5789], ["Ga", 0.6707, 0.8505, 0.5756], ["Ga", 0.5217, 0.0052, 0.5795], ["Ga", 0.6623, 0.337, 0.5801], ["Ga", 0.8386, 0.6728, 0.5805], ["Ga", 0.8129, 0.1519, 0.577], ["N", 0.157, 0.6642, 0.5672], ["N", 0.3443, 0.003, 0.5669], ["N", 0.1687, 0.1659, 0.5647], ["N", 0.3301, 0.5048, 0.565], ["N", 0.4929, 0.8289, 0.5648], ["N", 0.5013, 0.3476, 0.5653], ["N", 0.6721, 0.6782, 0.5661], ["N", 0.8395, 0.0036, 0.5628], ["N", 0.6639, 0.1772, 0.5633], ["N", 0.8305, 0.5009, 0.5669], ["N", 0.0018, 0.8372, 0.5651], ["N", 0.9935, 0.3225, 0.5673], ["Ga", 0.1642, 0.6649, 0.5266], ["Ga", 0.3346, 0.9966, 0.5248], ["Ga", 0.1637, 0.1666, 0.5242], ["Ga", 0.3328, 0.501, 0.5252], ["Ga", 0.4978, 0.8315, 0.5247], ["Ga", 0.5042, 0.3387, 0.5243], ["Ga", 0.6687, 0.6685, 0.5255], ["Ga", 0.8347, 0.0007, 0.5236], ["Ga", 0.6664, 0.1685, 0.5241], ["Ga", 0.8342, 0.5004, 0.5265], ["Ga", 0.9995, 0.8332, 0.5254], ["Ga", 0.9989, 0.3325, 0.5264], ["N", 0.0, 0.5, 0.5118], ["N", 0.1667, 0.8333, 0.5118], ["N", 0.0, 0.0, 0.5118], ["N", 0.1667, 0.3333, 0.5118], ["N", 0.3333, 0.6667, 0.5118], ["N", 0.3333, 0.1667, 0.5118], ["N", 0.5, 0.5, 0.5118], ["N", 0.6667, 0.8333, 0.5118], ["N", 0.5, 0.0, 0.5118], ["N", 0.6667, 0.3333, 0.5118], ["N", 0.8333, 0.6667, 0.5118], ["N", 0.8333, 0.1667, 0.5118], ["Ga", 0.0, 0.5, 0.4714], ["Ga", 0.1667, 0.8333, 0.4714], ["Ga", 0.0, 0.0, 0.4714], ["Ga", 0.1667, 0.3333, 0.4714], ["Ga", 0.3333, 0.6667, 0.4714], ["Ga", 0.3333, 0.1667, 0.4714], ["Ga", 0.5, 0.5, 0.4714], ["Ga", 0.6667, 0.8333, 0.4714], ["Ga", 0.5, 0.0, 0.4714], ["Ga", 0.6667, 0.3333, 0.4714], ["Ga", 0.8333, 0.6667, 0.4714], ["Ga", 0.8333, 0.1667, 0.4714], ["N", 0.1667, 0.6667, 0.4582], ["N", 0.3333, 1.0, 0.4582], ["N", 0.1667, 0.1667, 0.4582], ["N", 0.3333, 0.5, 0.4582], ["N", 0.5, 0.8333, 0.4582], ["N", 0.5, 0.3333, 0.4582], ["N", 0.6667, 0.6667, 0.4582], ["N", 0.8333, 1.0, 0.4582], ["N", 0.6667, 0.1667, 0.4582], ["N", 0.8333, 0.5, 0.4582], ["N", 0.0, 0.8333, 0.4582], ["N", 1.0, 0.3333, 0.4582], ["Ga", 0.1667, 0.6667, 0.4179], ["Ga", 0.3333, 1.0, 0.4179], ["Ga", 0.1667, 0.1667, 0.4179], ["Ga", 0.3333, 0.5, 0.4179], ["Ga", 0.5, 0.8333, 0.4179], ["Ga", 0.5, 0.3333, 0.4179], ["Ga", 0.6667, 0.6667, 0.4179], ["Ga", 0.8333, 1.0, 0.4179], ["Ga", 0.6667, 0.1667, 0.4179], ["Ga", 0.8333, 0.5, 0.4179], ["Ga", 0.0, 0.8333, 0.4179], ["Ga", 1.0, 0.3333, 0.4179], ["N", 0.0, 0.5, 0.4047], ["N", 0.1667, 0.8333, 0.4047], ["N", 0.0, 0.0, 0.4047], ["N", 0.1667, 0.3333, 0.4047], ["N", 0.3333, 0.6667, 0.4047], ["N", 0.3333, 0.1667, 0.4047], ["N", 0.5, 0.5, 0.4047], ["N", 0.6667, 0.8333, 0.4047], ["N", 0.5, 0.0, 0.4047], ["N", 0.6667, 0.3333, 0.4047], ["N", 0.8333, 0.6667, 0.4047], ["N", 0.8333, 0.1667, 0.4047], ["Ga", 0.0, 0.5, 0.3643], ["Ga", 0.1667, 0.8333, 0.3643], ["Ga", 0.0, 0.0, 0.3643], ["Ga", 0.1667, 0.3333, 0.3643], ["Ga", 0.3333, 0.6667, 0.3643], ["Ga", 0.3333, 0.1667, 0.3643], ["Ga", 0.5, 0.5, 0.3643], ["Ga", 0.6667, 0.8333, 0.3643], ["Ga", 0.5, 0.0, 0.3643], ["Ga", 0.6667, 0.3333, 0.3643], ["Ga", 0.8333, 0.6667, 0.3643], ["Ga", 0.8333, 0.1667, 0.3643], ["N", 0.1667, 0.6667, 0.3511], ["N", 0.3333, 1.0, 0.3511], ["N", 0.1667, 0.1667, 0.3511], ["N", 0.3333, 0.5, 0.3511], ["N", 0.5, 0.8333, 0.3511], ["N", 0.5, 0.3333, 0.3511], ["N", 0.6667, 0.6667, 0.3511], ["N", 0.8333, 1.0, 0.3511], ["N", 0.6667, 0.1667, 0.3511], ["N", 0.8333, 0.5, 0.3511], ["N", 0.0, 0.8333, 0.3511], ["N", 1.0, 0.3333, 0.3511], ["H", 0.3333, 1.0, 0.3301], ["H", 0.1667, 0.1667, 0.3301], ["H", 0.3333, 0.5, 0.3301], ["H", 0.5, 0.8333, 0.3301], ["H", 0.6667, 0.6667, 0.3301], ["H", 0.6667, 0.1667, 0.3301], ["H", 0.8333, 0.5, 0.3301], ["H", 0.0, 0.8333, 0.3301], ["H", 1.0, 0.3333, 0.3301], ["Ga", 0.9981, 0.4929, 0.9992], ["Ga", 0.1795, 0.8153, 0.9987], ["Ga", 0.9991, 0.9937, 0.0086], ["Ga", 0.1666, 0.3332, 0.997], ["Ga", 0.3246, 0.6769, 0.0018], ["Ga", 0.3287, 0.1547, 0.9993], ["Ga", 0.5021, 0.5012, 0.9995], ["Ga", 0.6613, 0.8256, 0.9997], ["Ga", 0.5058, 0.0008, 0.9998], ["Ga", 0.6646, 0.3307, 0.9986], ["Ga", 0.8372, 0.6698, 0.9969], ["Ga", 0.8411, 0.166, 0.9989], ["N", 0.1518, 0.6509, 0.0173], ["N", 0.3345, 0.9938, 0.0132], ["N", 0.1667, 0.1666, 0.0125], ["N", 0.3321, 0.5038, 0.0113], ["N", 0.5017, 0.8342, 0.0143], ["N", 0.4943, 0.327, 0.0121], ["N", 0.6701, 0.6649, 0.0133], ["N", 0.8308, 0.9941, 0.0135], ["N", 0.6749, 0.1695, 0.0126], ["N", 0.8322, 0.4984, 0.0119], ["N", 0.0107, 0.831, 0.0122], ["N", 0.0032, 0.3303, 0.013], ["Ga", 0.1644, 0.6646, 0.0554], ["Ga", 0.3335, 0.9988, 0.0531], ["Ga", 0.1693, 0.1698, 0.0538], ["Ga", 0.3329, 0.5009, 0.0523], ["Ga", 0.5003, 0.8339, 0.0537], ["Ga", 0.4999, 0.3328, 0.0527], ["Ga", 0.6674, 0.6664, 0.053], ["Ga", 0.8302, 0.9995, 0.0541], ["Ga", 0.668, 0.1677, 0.0528], ["Ga", 0.8337, 0.4999, 0.0523], ["Ga", 0.0014, 0.8293, 0.0535], ["Ga", 0.0009, 0.3341, 0.0529], ["N", 0.0, 0.5, 0.0667], ["N", 0.1667, 0.8333, 0.0667], ["N", 0.0, 0.0, 0.0667], ["N", 0.1667, 0.3333, 0.0667], ["N", 0.3333, 0.6667, 0.0667], ["N", 0.3333, 0.1667, 0.0667], ["N", 0.5, 0.5, 0.0667], ["N", 0.6667, 0.8333, 0.0667], ["N", 0.5, 0.0, 0.0667], ["N", 0.6667, 0.3333, 0.0667], ["N", 0.8333, 0.6667, 0.0667], ["N", 0.8333, 0.1667, 0.0667], ["Ga", 0.0, 0.5, 0.1071], ["Ga", 0.1667, 0.8333, 0.1071], ["Ga", 0.0, 0.0, 0.1071], ["Ga", 0.1667, 0.3333, 0.1071], ["Ga", 0.3333, 0.6667, 0.1071], ["Ga", 0.3333, 0.1667, 0.1071], ["Ga", 0.5, 0.5, 0.1071], ["Ga", 0.6667, 0.8333, 0.1071], ["Ga", 0.5, 0.0, 0.1071], ["Ga", 0.6667, 0.3333, 0.1071], ["Ga", 0.8333, 0.6667, 0.1071], ["Ga", 0.8333, 0.1667, 0.1071], ["N", 0.1667, 0.6667, 0.1203], ["N", 0.3333, 1.0, 0.1203], ["N", 0.1667, 0.1667, 0.1203], ["N", 0.3333, 0.5, 0.1203], ["N", 0.5, 0.8333, 0.1203], ["N", 0.5, 0.3333, 0.1203], ["N", 0.6667, 0.6667, 0.1203], ["N", 0.8333, 1.0, 0.1203], ["N", 0.6667, 0.1667, 0.1203], ["N", 0.8333, 0.5, 0.1203], ["N", 0.0, 0.8333, 0.1203], ["N", 1.0, 0.3333, 0.1203], ["Ga", 0.1667, 0.6667, 0.1607], ["Ga", 0.3333, 1.0, 0.1607], ["Ga", 0.1667, 0.1667, 0.1607], ["Ga", 0.3333, 0.5, 0.1607], ["Ga", 0.5, 0.8333, 0.1607], ["Ga", 0.5, 0.3333, 0.1607], ["Ga", 0.6667, 0.6667, 0.1607], ["Ga", 0.8333, 1.0, 0.1607], ["Ga", 0.6667, 0.1667, 0.1607], ["Ga", 0.8333, 0.5, 0.1607], ["Ga", 0.0, 0.8333, 0.1607], ["Ga", 1.0, 0.3333, 0.1607], ["N", 0.0, 0.5, 0.1739], ["N", 0.1667, 0.8333, 0.1739], ["N", 0.0, 0.0, 0.1739], ["N", 0.1667, 0.3333, 0.1739], ["N", 0.3333, 0.6667, 0.1739], ["N", 0.3333, 0.1667, 0.1739], ["N", 0.5, 0.5, 0.1739], ["N", 0.6667, 0.8333, 0.1739], ["N", 0.5, 0.0, 0.1739], ["N", 0.6667, 0.3333, 0.1739], ["N", 0.8333, 0.6667, 0.1739], ["N", 0.8333, 0.1667, 0.1739], ["Ga", 0.0, 0.5, 0.2142], ["Ga", 0.1667, 0.8333, 0.2142], ["Ga", 0.0, 0.0, 0.2142], ["Ga", 0.1667, 0.3333, 0.2142], ["Ga", 0.3333, 0.6667, 0.2142], ["Ga", 0.3333, 0.1667, 0.2142], ["Ga", 0.5, 0.5, 0.2142], ["Ga", 0.6667, 0.8333, 0.2142], ["Ga", 0.5, 0.0, 0.2142], ["Ga", 0.6667, 0.3333, 0.2142], ["Ga", 0.8333, 0.6667, 0.2142], ["Ga", 0.8333, 0.1667, 0.2142], ["N", 0.1667, 0.6667, 0.2274], ["N", 0.3333, 1.0, 0.2274], ["N", 0.1667, 0.1667, 0.2274], ["N", 0.3333, 0.5, 0.2274], ["N", 0.5, 0.8333, 0.2274], ["N", 0.5, 0.3333, 0.2274], ["N", 0.6667, 0.6667, 0.2274], ["N", 0.8333, 1.0, 0.2274], ["N", 0.6667, 0.1667, 0.2274], ["N", 0.8333, 0.5, 0.2274], ["N", 0.0, 0.8333, 0.2274], ["N", 1.0, 0.3333, 0.2274], ["H", 0.3333, 1.0, 0.2484], ["H", 0.1667, 0.1667, 0.2484], ["H", 0.3333, 0.5, 0.2484], ["H", 0.5, 0.8333, 0.2484], ["H", 0.6667, 0.6667, 0.2484], ["H", 0.6667, 0.1667, 0.2484], ["H", 0.8333, 0.5, 0.2484], ["H", 0.0, 0.8333, 0.2484], ["H", 1.0, 0.3333, 0.2484], ["Sc", 0.498, 0.7548, 0.7595], ["O", 0.3039, 0.8944, 0.8636], ["O", 0.2691, 0.996, 0.7162], ["La", 0.2654, 0.156, 0.6339], ["O", 0.1719, 0.4634, 0.908], ["O", 0.9251, 0.9451, 0.704], ["O", 0.1099, 0.1289, 0.7531], ["O", 0.6463, 0.823, 0.9623], ["N", 0.6259, 0.7037, 0.738], ["O", 0.3288, 0.5313, 0.7591], ["Sc", 0.0029, 0.3335, 0.9336], ["La", 0.2958, 0.3891, 0.8763], ["O", 0.1648, 0.8575, 0.6172], ["N", 0.093, 0.454, 0.7169], ["La", 0.9707, 0.4396, 0.8382], ["O", 0.4989, 0.5093, 0.962], ["La", 0.6938, 0.8742, 0.7068], ["La", 0.0461, 0.2097, 0.7085], ["O", 0.3188, 0.6739, 0.6186], ["O", 0.4158, 0.3739, 0.6567], ["O", 0.5622, 0.9439, 0.673], ["O", 0.5128, 0.5727, 0.6159], ["La", 0.0494, 0.8963, 0.7369], ["O", 0.2879, 0.3513, 0.7139], ["La", 0.6803, 0.5337, 0.7528], ["La", 0.6415, 0.1732, 0.6534], ["N", 0.3071, 0.3061, 0.7994], ["O", 0.4553, 0.8083, 0.917], ["O", 0.6593, 0.5404, 0.7993], ["La", 0.4178, 0.0268, 0.7566], ["N", 0.1326, 0.5826, 0.8053], ["O", 0.4054, 0.0885, 0.6629], ["La", 0.4438, 0.798, 0.871], ["O", 0.123, 0.9932, 0.8462], ["O", 0.0866, 0.2994, 0.84], ["La", 0.5075, 0.2939, 0.8144], ["O", 0.4456, 0.5998, 0.849], ["N", 0.2708, 0.7456, 0.9696], ["La", 0.9319, 0.4866, 0.693], ["O", 0.8757, 0.2308, 0.6761], ["La", 0.3257, 0.9185, 0.9368], ["O", 0.1129, 0.1389, 0.6658], ["La", 0.6577, 0.512, 0.6447], ["O", 0.8613, 0.9461, 0.9162], ["La", 0.0868, 0.1238, 0.8118], ["Sc", 0.281, 0.0639, 0.8781], ["La", 0.6795, 0.7258, 0.8267], ["O", 0.9208, 0.6147, 0.7355], ["O", 0.4433, 0.0527, 0.8028], ["La", 0.336, 0.5804, 0.9416], ["O", 0.5296, 0.0361, 0.9629], ["O", 0.3439, 0.7518, 0.7301], ["La", 0.6565, 0.2143, 0.8776], ["O", 0.9968, 0.6539, 0.8482], ["O", 0.5162, 0.7726, 0.801], ["La", 0.657, 0.037, 0.81], ["O", 0.8444, 0.6805, 0.6181], ["O", 0.4595, 0.5065, 0.9095], ["N", 0.6753, 0.0156, 0.6067], ["O", 0.7829, 0.7894, 0.8683], ["La", 0.3152, 0.8536, 0.6871], ["La", 0.6888, 0.021, 0.9349], ["La", 0.1861, 0.8296, 0.8221], ["O", 0.8365, 0.9813, 0.8174], ["Sc", 0.3046, 0.5456, 0.7143], ["O", 0.7314, 0.2755, 0.8282], ["O", 0.7159, 0.7602, 0.6627], ["Sc", 0.306, 0.3126, 0.7574], ["O", 0.1679, 0.3294, 0.9585], ["La", 0.5593, 0.8046, 0.6387], ["O", 0.1746, 0.8529, 0.7713], ["La", 0.3106, 0.5201, 0.8084], ["La", 0.8715, 0.0468, 0.8716], ["N", 0.0757, 0.7124, 0.6703], ["O", 0.2954, 0.1194, 0.9615], ["La", 0.1199, 0.6127, 0.7576], ["N", 0.8486, 0.2222, 0.9026], ["Sc", 0.8376, 0.5099, 0.9451], ["O", 0.1392, 0.922, 0.9102], ["O", 0.4609, 0.1201, 0.9061], ["La", 0.4213, 0.25, 0.6995], ["La", 0.9606, 0.8598, 0.6542], ["O", 0.6613, 0.3536, 0.9607], ["O", 0.9858, 0.4684, 0.9601], ["La", 0.9747, 0.2248, 0.6347], ["La", 0.6922, 0.6976, 0.9294], ["O", 0.6702, 0.3657, 0.6804], ["O", 0.5979, 0.9685, 0.7544], ["N", 0.6465, 0.0027, 0.8599], ["Sc", 0.1201, 0.664, 0.6323], ["O", 0.3661, 0.625, 0.6737], ["N", 0.2009, 0.3281, 0.6176], ["O", 0.2262, 0.1931, 0.9037], ["N", 0.9817, 0.4568, 0.6226], ["La", 0.0764, 0.0621, 0.938], ["La", 0.9524, 0.7473, 0.8846], ["O", 0.6128, 0.3089, 0.6168], ["O", 0.8814, 0.1594, 0.9619], ["O", 0.4243, 0.2497, 0.8589], ["O", 0.9954, 0.0175, 0.6162], ["Sc", 0.3375, 0.4911, 0.6409], ["La", 0.4637, 0.3144, 0.9339], ["N", 0.8565, 0.6907, 0.9587], ["O", 0.7818, 0.5359, 0.9078], ["N", 0.4807, 0.2868, 0.7484]]}, "definitions": "The barrier for holes is the channel's valence edge less the insulator's, and that for electrons is the insulator's conduction edge less the channel's. By our own rule, the glass's valence edge passes over one filled level for every 20 anions, which in oxides usually puts it 0.2 to 0.7 eV under the highest, and with nitrogen can put it further. Its conduction edge passes over up to as many empty levels that are spread over fewer than ten atoms.", "run_times": ["r²SCAN and HSE06 on the channel's crystal (4 atoms): 11 s on 16 vCPUs (Intel Xeon).", "melt, quench and vibrations of the glass with PET-MAD, 6 runs (95 atoms): 1,102 to 1,860 s each on 4 vCPUs (AMD EPYC, Intel Xeon).", "r²SCAN relaxation of the glass in the DFT code, 6 runs (95 atoms): 189 to 682 s each on 16 vCPUs (AMD EPYC, Intel Xeon).", "levels of the glass in the DFT code, once with HSE06 and twice with dielectric-dependent PBE0, 6 runs (95 atoms): 305 to 1,745 s each on 16 vCPUs (AMD EPYC, Intel Xeon).", "melt and quench of the insulator on the channel with PET-MAD, 10 runs (273 atoms): 618 to 2,883 s each on 16 vCPUs (AMD EPYC, Intel Xeon).", "r²SCAN relaxation of the stack in the DFT code, 10 runs (363 atoms): 560 to 1,389 s each on 16 vCPUs (AMD EPYC, Intel Xeon)."]}